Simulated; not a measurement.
{"formula": "Na4FeCl6F", "space_group": "F-43m", "property": "altermagnetism and spin splitting", "method": {"name": "r²SCAN+U+rVV10 (U = 2.5 eV on Fe)", "program": "dft", "known_error": "Its classing of a given order agreed with a second analysis for all 137 antiferromagnets in our tests, so it is as sure as the calculated order and structure."}, "notes": ["The remaining notes are on the crystal's structure and ground state.", "In our tests on five chlorides and bromides, the gap in r²SCAN with a U was up to 1.5 eV too narrow. We have tested no fluoride, whose gap may be several eV too narrow.", "r²SCAN+U+rVV10 can choose the wrong magnetic order, or give one to a crystal that really has none."], "structure": {"cell": {"a": 11}, "sites": [["Na", "16e", 0.3619, 0.3619, 0.3619], ["Fe", "4a", 0, 0, 0], ["Cl", "24f", 0.2189, 0, 0], ["F", "4c", 0.25, 0.25, 0.25]], "relaxed_in": "r²SCAN+U+rVV10 (U = 2.5 eV on Fe)", "starting_structure": "a calculated one, made by putting other elements into a structure from the Materials Project or the Crystallography Open Database and relaxing it with the learned potential PET-OMat"}, "values": {"is_altermagnet": false, "largest_spin_moment_within_a_sphere_μB": 4.11}, "ground_state": {"method": "r²SCAN+U+rVV10", "program": "dft", "energy_above_hull_meV_per_atom": 155, "magnetic_order": "antiferromagnetic"}, "notes_on_the_results": {"notes": ["In the calculated order, spins are opposed in 2/3 of the Fe–Fe pairs at 7.78 Å and in none at 11.00 Å. The real crystal's pattern can be another.", "It isn't an altermagnet, since a translation takes one spin's atoms to the other's, which makes the two spins' bands the same at every k-point. None of the orders that were searched is one."]}}